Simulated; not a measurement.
{"formula": "Zn2SeS", "space_group": "P-4m2", "property": "elastic stiffness", "method": {"name": "r²SCAN, from the stresses under strains of about 1% with the atoms relaxed, at 0 K", "program": "dft", "known_error": "In our tests of r²SCAN on semiconductors and insulators without moments, the bulk modulus was typically 6% from the measured one (167 crystals), and the shear modulus 4%, mostly too high (57)."}, "notes": ["The constants are the independent ones, in Voigt's notation, with x along a and y in the plane of a and b.", "The first three moduli are a polycrystal's, as Hill's means of Reuss's and Voigt's bounds, and they give the sound speeds and the Debye temperature. The hydrostatic bulk modulus is a single crystal's, in the limit of zero pressure. The minimum conductivity is Cahill's estimate of what vibrations alone would carry in the same solid fully disordered, at high temperature, and isn't the crystal's.", "An elastically stable crystal can still have unstable vibrations.", "The remaining notes are on the crystal's structure and ground state.", "The gap in r²SCAN is typically 20 to 30% too narrow, by our tests."], "caution": "The crystal's structure or ground state is in some doubt; see the notes after the results.", "values": {"bulk_modulus_GPa": 71.5, "shear_modulus_GPa": 32.7, "young_modulus_GPa": 85.1, "poisson_ratio": 0.3, "elastically_stable": true, "elastic_constants_GPa": {"C11": 124, "C12": 32.5, "C13": 58.0, "C33": 98.2, "C44": 45.0, "C66": 20.1}, "density_g_per_cm3": 4.76, "hydrostatic_bulk_modulus_GPa": 71.5, "bulk_modulus_bounds_GPa": [71.5, 71.5], "shear_modulus_bounds_GPa": [30.2, 35.2], "universal_anisotropy_index": 0.83, "bulk_over_shear_modulus": 2.19, "young_moduli_along_x_y_z_GPa": [89.7, 89.7, 55.2], "linear_compressibilities_along_x_y_z_per_TPa": [4.65, 4.65, 4.69], "longitudinal_sound_speed_km_per_s": 4.92, "transverse_sound_speed_km_per_s": 2.62, "mean_sound_speed_km_per_s": 2.93, "debye_temperature_K": 316, "minimum_lattice_thermal_conductivity_W_per_m_K": 0.74}, "structure": {"cell": {"a": 3.908, "c": 5.526}, "sites": [["Zn", "2g", 0, 0.5, 0.2629], ["Se", "1a", 0, 0, 0], ["S", "1c", 0.5, 0.5, 0.5]], "relaxed_in": "r²SCAN", "starting_structure": "a calculated one from the Materials Project"}, "ground_state": {"method": "r²SCAN", "program": "dft", "energy_above_hull_meV_per_atom": 10, "magnetic_order": "none"}, "notes_on_the_results": {"notes": ["The remaining notes are on the crystal's structure and ground state.", "Learned potentials relaxed some other structures of this formula and put them higher, and DFT didn't calculate them, so one may still be lower."]}, "run_times": {"this_property": ["r²SCAN relaxation in a fixed cell for the elastic constants, 4 runs (4 atoms, 216 k-points): from 9 s (3 steps) to 19 s (5 steps) on 4 vCPUs (AMD EPYC), summing to 59 s."]}}